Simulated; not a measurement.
{"material": "amorphous SiO₂/largely crystalline HfO₂ with an oxide layer of 50% Be and 50% Ti", "family": "dipole layers between amorphous silica and largely crystalline hafnia", "design": {"dopant": "Ti", "codopant": "Be", "share": 50}, "added_cations_1e14_per_cm2": {"Be": 3.63, "Ti": 3.63}, "method": "Learned potentials made this structure. NEP89 quenched the two films, and PET-MAD relaxed them, and then, with every mass set to 25 u, melted the middle of the stack at 5000 K, held it at 3200 K for 4.5 ps, cooled it to 1400 K in 9 ps and then to 100 K, and relaxed it. r²SCAN at 500 eV (PAW, Γ point, dipole correction) then relaxed it for up to 12 steps, towards 0.12 eV/Å. Atoms tagged 0 stayed where the potentials put them, and those tagged 2 moved as one body. The undoped stacks' and crystalline oxides' values were calculated beforehand in the DFT code, with the same PAW files. A threshold shift is the vacuum step of a blank, which is the same stack with a layer of HfO₂, less this stack's.", "check_against_measurements": "This method missed its check: for six elements, differences between mean shifts were 0.32 V off, where 0.25 was allowed and predicting no change gives 0.44. That supports a large change's direction, and not its size. The other quantities are unchecked. No measured shift was compared for Be. Measured with Ti alone, in other stacks: about +0.25 V for 1 nm of its oxide (Maeng et al., Applied Physics Letters 96, 082905, 2010).", "limits": "There is no silicon channel, gate metal or fixed charge, and the layer was put at the interface by hand. The potentials have no explicit long-range electrostatics. PET-MAD's energies favour large dipoles more than r²SCAN's do, so it probably exaggerates differences between layers. The slab's free faces can set its gap. The melt's height is fixed by an assumed volume for each oxide, which the added thickness mostly repeats.", "note": "This is one small glass. Its step scatters from glass to glass by 0.6 to 1.2 V, depending on the layer, so only the mean of many is a prediction. A state's shares are as the DFT code divides it among the atoms, and another division would give other shares.", "zero_of_the_shifts": "The blank only adds HfO₂ to HfO₂, which should shift nothing, yet its vacuum step lies 0.26 ± 0.05 V from that of the stack with no layer, for an unknown cause. So the zero of these shifts is unsure by about that much, and those from the blank were mostly more negative than the measured ones.", "threshold_shift_of_all_cells_V": {"mean": 0.081, "standard_error": 0.068, "cells": 128, "mean_from_the_stack_with_no_layer": 0.345}, "r2SCAN": {"vacuum_step_hafnia_less_silica_eV": -2.304, "slab_gap_eV": 2.633, "highest_filled_state_shares": {"O": 0.93, "Si": 0.03, "Hf": 0.0, "Ti": 0.02, "Be": 0.02}, "lowest_empty_state_shares": {"O": 0.2, "Si": 0.01, "Hf": 0.02, "Ti": 0.77, "Be": 0.0}, "threshold_shift_V": 0.629, "largest_force_left_eV_per_angstrom": 0.156, "dopants": {"Be": {"effective_coordination_number": 3.34, "oxygen_bond_angstrom": 1.589, "share_of_its_oxygens_on_Si": 0.38, "share_of_its_oxygens_on_Hf": 0.62}, "Ti": {"effective_coordination_number": 4.31, "oxygen_bond_angstrom": 1.88, "share_of_its_oxygens_on_Si": 0.53, "share_of_its_oxygens_on_Hf": 0.53}}, "Si_O_Si_bridges": 37, "oxygens_on_one_Si": 22, "O_O_bonds": 0}, "structure_from_the_learned_potentials": {"cell_angstrom": [10.5, 10.5, 28.0], "elements": "O O O Si O O O Si Si Si O O O O Si O O O O O O O O O O Si Si O O O Si Si O Si O O Si O O O Si Si Si O Si O O Si O O O O O O O O Si O Si O O Si Si O Si O Si Si O Si O O O Hf O O Hf O O Hf O O O Hf O O Hf Hf Hf O O Hf Hf O O O Hf Hf O O O O O O O Hf O Hf Hf Hf O O O O O O O Hf O O Hf O O Hf O Hf O O O Hf Hf O Hf O O O O O O O O Hf Hf O Ti Ti O O Be O O O Be O O O O O O O Be Ti Be Ti", "tags": "10011101101011011000001010011010111000100000101001110010001011000011011122122111111212222111221121222212211112121222111122112111111121211222212111111111111111111111", "positions_angstrom": [[6.193, 9.425, 12.102], [8.244, 7.063, 5.038], [1.873, 1.411, 6.857], [1.925, 6.305, 11.464], [5.495, 5.077, 13.54], [2.278, 5.967, 9.941], [1.326, 9.439, 7.126], [7.159, 6.328, 10.872], [9.808, 2.692, 9.465], [7.905, 9.722, 8.333], [1.566, 1.726, 15.171], [9.821, 8.393, 6.316], [7.907, 7.757, 10.994], [0.696, 5.518, 12.178], [4.308, 3.884, 6.246], [1.095, 10.428, 11.71], [6.189, 2.814, 9.423], [9.495, 9.501, 8.663], [7.973, 9.884, 5.122], [5.726, 4.216, 5.523], [7.394, 2.097, 5.39], [3.8, 10.243, 7.351], [3.274, 0.155, 16.524], [7.485, 3.846, 7.439], [7.361, 5.788, 9.337], [7.238, 3.66, 5.826], [0.405, 1.994, 6.606], [7.014, 6.594, 15.323], [7.787, 5.331, 11.968], [1.698, 5.361, 7.593], [4.795, 10.066, 12.62], [2.68, 9.256, 7.974], [4.182, 3.611, 10.72], [2.162, 9.332, 11.166], [8.595, 1.899, 10.225], [7.784, 0.582, 7.452], [1.443, 4.853, 6.062], [3.001, 4.612, 5.552], [1.879, 9.49, 14.611], [8.394, 4.509, 5.048], [8.338, 4.94, 8.297], [3.43, 1.327, 7.246], [1.965, 6.646, 8.532], [0.536, 7.417, 8.589], [7.474, 9.305, 11.138], [4.382, 4.26, 7.85], [9.424, 4.248, 9.288], [0.031, 8.687, 7.718], [7.431, 8.528, 7.294], [2.39, 9.563, 9.562], [3.58, 9.253, 11.933], [4.276, 7.279, 13.963], [0.649, 3.451, 5.969], [0.347, 5.81, 5.259], [7.016, 9.807, 9.652], [4.195, 2.248, 6.159], [9.213, 5.822, 5.574], [9.158, 5.789, 7.201], [1.895, 0.215, 15.646], [9.852, 1.128, 5.726], [3.219, 5.795, 12.279], [8.251, 10.319, 14.814], [8.248, 0.815, 5.898], [3.086, 7.684, 7.913], [8.273, 8.459, 5.879], [10.147, 2.132, 8.002], [4.682, 6.27, 12.73], [4.659, 3.213, 9.177], [3.798, 1.894, 8.718], [0.366, 5.605, 13.754], [1.533, 7.869, 11.498], [5.606, 6.615, 11.429], [9.27, 1.042, 20.687], [5.347, 9.879, 21.387], [9.482, 9.728, 18.722], [4.073, 2.736, 22.585], [5.546, 6.199, 21.075], [2.307, 9.903, 18.945], [7.314, 7.011, 20.015], [2.869, 4.768, 18.83], [8.243, 3.544, 14.74], [9.848, 5.968, 18.97], [4.145, 3.05, 13.898], [2.966, 7.762, 22.331], [9.402, 6.146, 14.099], [1.178, 4.412, 20.892], [5.44, 2.666, 21.045], [7.9, 0.999, 22.223], [0.509, 6.408, 20.875], [0.575, 4.132, 14.462], [7.556, 4.713, 17.76], [9.823, 1.0, 17.735], [2.726, 4.415, 22.194], [3.527, 9.716, 22.78], [9.099, 3.852, 20.375], [4.501, 5.825, 18.39], [0.108, 2.61, 21.152], [3.83, 0.877, 18.419], [6.146, 8.147, 21.876], [6.995, 5.987, 22.572], [3.932, 4.319, 20.549], [6.461, 4.385, 20.668], [5.632, 4.128, 16.076], [8.86, 9.52, 22.185], [1.272, 8.357, 21.422], [7.61, 5.262, 13.923], [9.447, 9.346, 14.359], [5.22, 9.709, 16.09], [9.549, 4.052, 18.372], [8.121, 7.621, 21.746], [9.307, 7.741, 16.597], [9.269, 2.669, 22.704], [5.608, 1.045, 16.863], [1.595, 2.745, 22.757], [1.697, 6.17, 22.636], [1.25, 0.753, 21.216], [4.805, 9.59, 18.491], [8.774, 7.613, 18.556], [7.322, 0.681, 13.862], [4.45, 7.779, 16.554], [10.358, 9.849, 20.623], [4.0, 7.789, 20.673], [2.968, 2.815, 17.698], [6.433, 2.76, 17.42], [6.284, 0.056, 22.962], [6.074, 5.94, 17.073], [0.627, 10.258, 16.623], [8.236, 2.217, 18.067], [3.266, 5.106, 15.571], [3.161, 8.207, 18.485], [1.846, 3.539, 16.133], [0.244, 2.324, 19.006], [8.032, 4.313, 22.07], [9.65, 7.94, 20.391], [6.563, 0.938, 20.658], [2.104, 6.555, 19.436], [6.798, 2.592, 12.062], [6.794, 2.752, 22.553], [9.425, 6.045, 22.082], [3.95, 0.94, 20.709], [4.151, 6.027, 22.594], [0.347, 8.391, 15.427], [2.826, 1.135, 22.355], [5.224, 2.503, 18.954], [9.733, 2.602, 14.799], [3.115, 6.944, 15.374], [1.976, 7.717, 16.794], [7.018, 7.642, 17.574], [4.658, 4.222, 14.769], [1.321, 6.763, 14.476], [10.294, 2.929, 16.6], [8.974, 0.996, 15.759], [7.741, 7.836, 16.093], [9.472, 1.891, 13.047], [4.767, 10.003, 14.242], [1.18, 4.669, 17.662], [7.241, 9.352, 15.705], [0.466, 2.255, 10.505], [4.575, 1.059, 12.045], [8.756, 10.168, 11.594], [7.15, 2.445, 10.494], [4.856, 2.798, 12.264], [7.771, 1.759, 12.934], [10.102, 0.943, 11.523]]}, "structure_after_r2SCAN": {"cell_angstrom": [10.5, 10.5, 28.0], "elements": "O O O Si O O O Si Si Si O O O O Si O O O O O O O O O O Si Si O O O Si Si O Si O O Si O O O Si Si Si O Si O O Si O O O O O O O O Si O Si O O Si Si O Si O Si Si O Si O O O Hf O O Hf O O Hf O O O Hf O O Hf Hf Hf O O Hf Hf O O O Hf Hf O O O O O O O Hf O Hf Hf Hf O O O O O O O Hf O O Hf O O Hf O Hf O O O Hf Hf O Hf O O O O O O O O Hf Hf O Ti Ti O O Be O O O Be O O O O O O O Be Ti Be Ti", "tags": "10011101101011011000001010011010111000100000101001110010001011000011011122122111111212222111221121222212211112121222111122112111111121211222212111111111111111111111", "positions_angstrom": [[6.325, 9.459, 12.074], [8.244, 7.063, 5.038], [1.873, 1.411, 6.857], [2.037, 6.336, 11.425], [5.554, 4.989, 13.361], [2.376, 5.982, 9.912], [1.326, 9.439, 7.126], [7.242, 6.354, 10.812], [9.798, 2.708, 9.448], [7.905, 9.722, 8.333], [2.042, 1.533, 14.83], [9.821, 8.393, 6.316], [8.007, 7.767, 10.947], [0.789, 5.522, 12.047], [4.308, 3.884, 6.246], [1.234, 10.471, 11.732], [6.19, 2.868, 9.454], [9.495, 9.501, 8.663], [7.973, 9.884, 5.122], [5.726, 4.216, 5.523], [7.394, 2.097, 5.39], [3.8, 10.243, 7.351], [3.615, 0.018, 16.381], [7.485, 3.846, 7.439], [7.369, 5.818, 9.285], [7.238, 3.66, 5.826], [0.405, 1.994, 6.606], [7.209, 6.588, 15.072], [7.872, 5.344, 11.89], [1.698, 5.361, 7.593], [4.956, 10.112, 12.626], [2.68, 9.256, 7.974], [4.198, 3.572, 10.77], [2.289, 9.381, 11.16], [8.586, 1.958, 10.244], [7.784, 0.582, 7.452], [1.443, 4.853, 6.062], [3.001, 4.612, 5.552], [2.311, 9.259, 14.441], [8.394, 4.509, 5.048], [8.338, 4.94, 8.297], [3.43, 1.327, 7.246], [1.965, 6.646, 8.532], [0.536, 7.417, 8.589], [7.574, 9.312, 11.086], [4.382, 4.26, 7.85], [9.429, 4.268, 9.294], [0.031, 8.687, 7.718], [7.431, 8.528, 7.294], [2.405, 9.592, 9.553], [3.743, 9.393, 11.843], [4.518, 7.319, 13.821], [0.649, 3.451, 5.969], [0.347, 5.81, 5.259], [7.016, 9.81, 9.644], [4.195, 2.248, 6.159], [9.213, 5.822, 5.574], [9.158, 5.789, 7.201], [2.313, 0.062, 15.401], [9.852, 1.128, 5.726], [3.319, 5.801, 12.24], [8.527, 10.305, 14.549], [8.248, 0.815, 5.898], [3.086, 7.684, 7.913], [8.273, 8.459, 5.879], [10.147, 2.132, 8.002], [4.8, 6.275, 12.619], [4.658, 3.21, 9.177], [3.798, 1.894, 8.718], [0.53, 5.512, 13.637], [1.705, 7.908, 11.524], [5.684, 6.625, 11.312], [9.636, 1.02, 20.355], [5.712, 9.856, 21.055], [9.823, 9.679, 18.4], [4.438, 2.714, 22.253], [5.911, 6.177, 20.743], [2.597, 9.917, 18.734], [7.678, 6.969, 19.684], [3.242, 4.759, 18.446], [8.409, 3.415, 14.731], [10.254, 5.962, 18.64], [3.986, 3.212, 14.078], [3.331, 7.739, 21.999], [9.529, 5.879, 14.003], [1.544, 4.39, 20.56], [5.805, 2.644, 20.713], [8.265, 0.977, 21.891], [0.874, 6.386, 20.543], [0.86, 4.021, 14.239], [7.981, 4.756, 17.46], [10.2, 0.975, 17.453], [3.091, 4.393, 21.862], [3.892, 9.694, 22.448], [9.489, 3.852, 20.043], [4.956, 5.818, 18.25], [0.473, 2.588, 20.82], [4.185, 0.916, 18.167], [6.511, 8.125, 21.544], [7.36, 5.964, 22.24], [4.298, 4.297, 20.217], [6.826, 4.362, 20.336], [5.989, 4.17, 15.818], [9.225, 9.498, 21.853], [1.637, 8.334, 21.09], [7.704, 5.107, 13.822], [9.748, 9.359, 14.067], [5.615, 9.63, 16.017], [10.02, 4.037, 18.044], [8.486, 7.598, 21.414], [9.568, 7.656, 16.277], [9.634, 2.647, 22.372], [5.991, 1.024, 16.612], [1.96, 2.723, 22.425], [2.062, 6.148, 22.304], [1.615, 0.731, 20.884], [5.167, 9.613, 18.309], [9.118, 7.582, 18.252], [7.526, 0.691, 13.696], [4.679, 7.787, 16.44], [10.723, 9.827, 20.291], [4.365, 7.767, 20.341], [3.364, 2.735, 17.367], [6.851, 2.739, 17.08], [6.649, 0.034, 22.63], [6.452, 5.935, 16.911], [0.957, 10.204, 16.307], [8.651, 2.254, 17.755], [3.615, 5.244, 15.577], [3.465, 8.24, 18.276], [2.351, 3.362, 15.678], [0.645, 2.298, 18.719], [8.398, 4.29, 21.738], [10.013, 7.917, 20.069], [6.928, 0.915, 20.326], [2.484, 6.504, 19.137], [6.838, 2.75, 12.12], [7.159, 2.729, 22.221], [9.79, 6.023, 21.75], [4.315, 0.917, 20.377], [4.516, 6.005, 22.262], [0.588, 8.386, 15.177], [3.191, 1.113, 22.023], [5.635, 2.524, 18.622], [9.964, 2.58, 14.629], [3.334, 7.058, 15.256], [2.198, 7.725, 16.646], [7.314, 7.712, 17.29], [4.809, 4.376, 14.735], [1.471, 6.666, 14.357], [10.793, 2.732, 16.307], [9.257, 0.929, 15.533], [8.011, 7.8, 15.804], [9.592, 1.946, 12.894], [4.988, 9.962, 14.223], [1.562, 4.57, 17.3], [7.561, 9.292, 15.405], [0.507, 2.252, 10.428], [4.723, 1.182, 12.245], [8.89, 10.147, 11.485], [7.162, 2.54, 10.528], [4.86, 2.936, 12.368], [7.888, 1.869, 12.866], [10.22, 0.922, 11.438]]}, "run_times": ["melt and quench of 2 cells with the learned potential PET-MAD, 64 runs (164 atoms): 2,217 to 6,527 s each on 4 vCPUs (AMD EPYC, Intel Xeon).", "r²SCAN relaxation, 128 runs (164 atoms): 104 to 839 s each on 16 vCPUs (AMD EPYC, Intel Xeon).", "HSE06 single point, 4 runs (164 atoms): 380 to 562 s each on 16 vCPUs (AMD EPYC)."]}